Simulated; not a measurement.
{"formula": "Ag3NbSe2S2", "space_group": "Cmm2", "property": "surface energy and band edges", "of": {"face": "(0 0 1)", "terminations": ["Ag, with 2 Se at 1.60 Å beneath it as cut", "2 S, with Ag2Nb at 1.35 Å beneath it as cut"]}, "method": {"name": "r²SCAN+rVV10 on a slab", "program": "dft"}, "notes": ["The cut breaks 5.5 Ag–S (2.52 Å) bonds per nm², besides 2.7 Ag–Nb (3.02 Å) contacts, for the two new faces together.", "The slab's two sides differ, so its energy and stress are their means, and any pair of numbers is in the order of the terminations.", "The slab is bare and stoichiometric. A learned potential (PET-OMat) chose its cut.", "The remaining notes are on the crystal's structure and ground state.", "r²SCAN+rVV10 puts Cu's and Ag's filled d levels too high, so such a compound's gap is typically 0.6 to 1.1 eV too narrow, and can close."], "caution": "Some of these results are doubtful; see the notes after them.", "values": {"mean_surface_energy_J_per_m2": null, "ionisation_energy_eV": null, "electron_affinity_eV": null}, "structure": {"cell": {"a": 8.347, "b": 8.773, "c": 6.051}, "sites": [["Ag", "2a", 0, 0, 0], ["Ag", "4c", 0.25, 0.25, 0.4981], ["Nb", "2a", 0, 0, 0.4995], ["Se", "4d", 0.2452, 0, 0.7348], ["S", "4e", 0, 0.2163, 0.2748]], "relaxed_in": "r²SCAN+rVV10", "starting_structure": "a calculated one from the Open Quantum Materials Database", "slab": {"atoms": 32, "thickness_A": 24.2, "surface_cell": {"a": 6.05, "b": 6.05, "gamma": 92.8}}}, "ground_state": {"method": "r²SCAN+rVV10", "program": "dft", "energy_above_hull_meV_per_atom": 60, "magnetic_order": "none"}, "notes_on_the_results": {"notes": ["As cut, the slab has an electric field inside, from a polar cut or from charge that passes between its sides, and it wasn't relaxed. Another termination of this face needn't have one. Such a field tilts a slab's levels, and makes its energy depend on its thickness. So its figures are unreliable, and none is given as a value."], "on_the_method": {"known_error": "None applies, since it gives no value."}}, "run_times": {"this_property": ["The learned potential PET-OMat, first guess at the structure, which DFT may not use (8 atoms): 9 s on 4 vCPUs (AMD EPYC).", "The learned potential PET-OMat, screening and relaxations of candidate slabs, 4 runs (at most 128 atoms): from 53 s (1 face) to 3.7 min (12 faces) on 16 vCPUs, summing to 6.8 min.", "r²SCAN+rVV10 relaxation in a fixed cell, 6 runs (cell with vacuum): from 21 s (24 atoms, 6 k-points, 7 steps) to 40 s (64 atoms, 4 k-points, 4 steps) on 16 vCPUs (AMD EPYC), summing to 2.9 min.", "r²SCAN+rVV10 single point, 12 runs: from 12 s (8 atoms, 891 k-points) to 78 s (32 atoms, 81 k-points, cell with vacuum) on 16 vCPUs (AMD EPYC), summing to 7.1 min.", "r²SCAN+rVV10 single point, 7 runs: from 9 s (8 atoms, 4×4×4 k-mesh) to 28 s (24 atoms, 4 k-points, cell with vacuum) on 4 vCPUs (AMD EPYC), summing to 1.9 min.", "r²SCAN+rVV10 single point with band energies, 3 runs (cell with vacuum): from 66 s (40 atoms, 12 k-points, bands at 20 k-points) to 75 s (64 atoms, 9 k-points, bands at 13 k-points) on 16 vCPUs (AMD EPYC), summing to 3.5 min.", "r²SCAN+rVV10 single point with band energies, 2 runs (8 atoms, bands at 1 k-point): 6 s (32 k-points) and 9 s (54 k-points) on 4 vCPUs (AMD EPYC).", "HSE06 single point with band energies (8 atoms, 54 k-points, bands at 4 k-points): 20 s on 16 vCPUs (AMD EPYC).", "HSE06 single point, 3 runs (4 k-points, cell with vacuum): from 36 s (24 atoms) to 1.7 min (48 atoms) on 16 vCPUs (AMD EPYC), summing to 3.0 min.", "Together these used 6.5 vCPU-hours.", "These runs were for 5 cuts of its faces together."]}}